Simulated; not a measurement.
{"formula": "LaMgSnBi", "space_group": "Pmmm", "property": "optical response and colour of a metal", "method": {"name": "r²SCAN+rVV10", "program": "dft", "known_error": "In our tests on 21 metals, its reflectance near 633 nm missed the measured one by 4 percentage points in the median, but by 19 to 28 in copper, TiN and AuAl₂, and in an earlier test by 38 in VN."}, "notes": ["The spectrum is that of independent particles, without local fields or spin–orbit coupling. The free electrons' damping isn't calculated, but taken as 0.1 eV. The transitions between bands are smeared by 0.1 eV, and their lifetimes, which would smooth peaks and dips, are left out.", "A reflectance is a flat surface's at normal incidence, and the colour is that of its mirror reflection in daylight. They and ε are means over polarisations. The film is free-standing and has that mean ε, and the sunlight is AM1.5G. The sphere is far smaller than the wavelength, and a value for a range is a mean over photon energy.", "r²SCAN+rVV10 misplaces the f levels of La, so the transitions from or to them are unreliable.", "The lowest plasmon is taken as the first energy at which ε₁ rises through zero with an ε₂ under 2, or under 5 if that zero is sharp. The strongest peak of energy loss can lie far higher. Over 8 eV ε₁ often grazes zero, so the plasmon can be many eV wide, and another zero could have counted. Its energy hasn't been tested against measurement."], "structure": {"cell": {"a": 4.483, "b": 5.004, "c": 4.977}, "sites": [["La", "1a", 0, 0, 0], ["Mg", "1g", 0, 0.5, 0.5], ["Sn", "1d", 0.5, 0, 0.5], ["Bi", "1f", 0.5, 0.5, 0]], "relaxed_in": "r²SCAN+rVV10", "starting_structure": "a calculated one from the Alexandria database"}, "values": {"unscreened_plasma_energy_of_free_electrons_eV": 6.66, "least_unscreened_plasma_energy_over_polarisations_eV": 5.62, "polarisation_of_plasmon_and_onset": "along c", "lowest_plasmon_eV": 12.57, "interband_onset_eV": null, "reflectance_percent": {"450 nm": 51, "550 nm": 54, "633 nm": 61, "650 nm": 64}, "permittivity_at_633_nm": {"ε1": -6.0, "ε2": 9.7}, "interband_ε2": {"0.5 eV": 57, "0.75 eV": 41, "1 eV": 22, "1.25 eV": 14, "1.5 eV": 11, "2 eV": 9.3, "3 eV": 12, "5 eV": 6.6}, "plasmonic_quality_−ε1/ε2_at_633_nm": 0.62, "colour_CIELAB": {"L*": 79, "a*": 4, "b*": 3, "C*": 5}, "sunlight_absorbed_by_an_opaque_piece_percent": 31, "daylight_through_a_10_nm_film_percent": 35, "width_of_hyperbolic_range_eV": 0.0, "absorption_of_a_small_sphere_in_water_um2_per_um3": {"400 to 700 nm": 21, "700 to 1350 nm": 4.6}, "mean_interband_ε2_from_800_to_2500_nm": 27}, "ground_state": {"method": "r²SCAN+rVV10", "program": "dft", "energy_above_hull_meV_per_atom": 142, "magnetic_order": "none"}, "notes_on_the_results": {"notes": ["The free electrons' plasma energy is 6.66 eV (5.6 along a, 7.1 along b and 7.2 along c). The plasmon is given for light polarised along c, where the crystal conducts best. With the transitions between bands, the lowest plasmon lies at 12.57 eV, where that polarisation's ε₁ rises through zero and ε₂, with the free electrons' part, is 0.53.", "Up to 8 eV, the mean ε₂ of the transitions between bands has a local peak of 13 at 2.6 eV. For light polarised along c, the ε₂ of the transitions between bands is already over 1 at 0.3 eV, the lowest energy that is looked at, so no onset is given. A clear window, in which it stays under 1 just above the plasmon, is looked for only where the plasmon lies under 5 eV.", "At 633 nm, by axis, ε is 2.6 + 13i along a, −9.4 + 8.6i along b and −11 + 7.9i along c. Depending on the polarisation, it reflects 43% along a, 68% along b and 73% along c, a contrast of 31 points by the unrounded values.", "The absorption of a small sphere of it in water has no strong, clear peak between 0.5 and 5 eV, but rises to 80 μm² per μm³ by 5 eV. The sphere's plasmon needs ε₁ near −3.5 and a small ε₂.", "From 1.82 eV to 2.54 eV, ε₁ is negative for one polarisation and positive for another. But to count as hyperbolic it has to be larger in size than ε₂ in both, and no such range is 0.05 eV wide. Within that stretch it comes nearest at 2.11 eV, where ε is 4.2 + 15i along a, −6.9 + 9.3i along b and −7.7 + 8.4i along c."]}, "run_times": {"this_property": ["r²SCAN+rVV10 single point with independent-particle optics (4 atoms, 504 k-points, 252-point k-mesh for the optics, 71 bands, k·p interpolation between the k-points): 42 s on 4 vCPUs (AMD EPYC)."]}}